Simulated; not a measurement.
{"formula": "C18H14N2", "space_group": "Pc", "property": "effective masses", "method": {"name": "r²SCAN+rVV10 without spin–orbit coupling or phonons, as the bare bands' conductivity masses, averaged over each edge's carriers at 300 K", "program": "The DFT code and BoltzTraP2 26.3.1"}, "notes": ["A carrier's mass is the harmonic mean over directions.", "The distance to the next band is the least at one k-point, among the states within 0.1 eV of the edge.", "Values are capped at 50 mₑ. A heavier mass is only rough, and the interpolation's noise can make it far too light.", "Coordinates of k are in the reciprocal axes of the conventional cell.", "The remaining notes are on the crystal's structure and ground state.", "In a crystal of molecules, the gap in r²SCAN+rVV10 was typically 35 to 45% narrower than by G₀W₀ in our tests."], "values": {"electron_mass_mₑ": 3.3, "electron_masses_by_direction_mₑ": {"along c": 2.1, "along b": 2.3, "normal to the bc plane": "over 50"}, "electron_density_of_states_mass_mₑ": 4.2, "effective_density_of_conduction_states_at_300_K_per_cm3": 2.1e+20, "conduction_bottom_at": "zone-boundary point k = (0.5, 0, 0)", "distance_to_the_next_conduction_band_eV": 0.17, "hole_mass_mₑ": 5.3, "hole_masses_by_direction_mₑ": {"along b": 3.0, "along c": 4.3, "normal to the bc plane": "over 50"}, "hole_density_of_states_mass_mₑ": 6.7, "effective_density_of_valence_states_at_300_K_per_cm3": 4.3e+20, "valence_top_at": "zone-boundary point k = (0.5, 0.5, 0)", "distance_to_the_next_valence_band_eV": 0.02}, "structure": {"cell": {"a": 8.033, "b": 9.118, "c": 9.505, "beta": 110.5}, "sites": [["C", "2a", 0, 0.0167, 0], ["C", "2a", 0.0643, 0.3856, 0.9309], ["C", "2a", 0.1061, 0.149, 0.07], ["C", "2a", 0.1071, 0.4881, 0.838], ["C", "2a", 0.146, 0.2508, 0.9617], ["C", "2a", 0.2293, 0.4531, 0.7726], ["C", "2a", 0.2724, 0.2115, 0.8942], ["C", "2a", 0.3123, 0.3139, 0.7966], ["C", "2a", 0.359, 0.0739, 0.9185], ["C", "2a", 0.4352, 0.2739, 0.7269], ["C", "2a", 0.4786, 0.0387, 0.85], ["C", "2a", 0.5175, 0.1395, 0.7533], ["C", "2a", 0.6528, 0.3466, 0.2406], ["C", "2a", 0.6668, 0.3918, 0.3855], ["C", "2a", 0.7414, 0.2232, 0.2174], ["C", "2a", 0.7677, 0.3139, 0.5124], ["C", "2a", 0.8445, 0.1444, 0.3437], ["C", "2a", 0.8542, 0.1895, 0.4887], ["H", "2a", 0.0336, 0.2089, 0.1303], ["H", "2a", 0.0421, 0.4058, 0.3193], ["H", "2a", 0.2294, 0.112, 0.1567], ["H", "2a", 0.2638, 0.4691, 0.201], ["H", "2a", 0.3299, -0.0057, 0.9912], ["H", "2a", 0.4621, 0.3513, 0.6507], ["H", "2a", 0.5422, 0.0679, 0.3694], ["H", "2a", 0.5695, 0.4084, 0.1441], ["H", "2a", 0.6119, 0.1098, 0.6999], ["H", "2a", 0.597, 0.4896, 0.3986], ["H", "2a", 0.7264, 0.1875, 0.1047], ["H", "2a", 0.7786, 0.3486, 0.6245], ["H", "2a", 0.9653, 0.0664, 0.6963], ["H", "2a", 0.9676, 0.4156, 0.9821], ["N", "2a", 0.9391, 0.0154, 0.3554], ["N", "2a", 0.9549, 0.0847, 0.585]], "relaxed_in": "r²SCAN+rVV10", "starting_structure": "a measured one from the Crystallography Open Database"}, "ground_state": {"method": "r²SCAN+rVV10", "program": "dft", "energy_above_hull_meV_per_atom": 149, "magnetic_order": "none"}, "notes_on_the_results": {"notes": ["Electrons, whose edge lies at the zone-boundary point k = (0.5, 0, 0): 2.15 mₑ along c, 2.27 along b and 64 normal to the bc plane, with a harmonic mean of 3.25. Their density-of-states mass, with all bands and valleys, is 4.18 mₑ. At the edge's own wavevector, the next band lies 0.39 eV higher. Among the states within 0.1 eV of the edge, that vertical distance falls to about 0.17 eV.", "Holes, whose edge lies at the zone-boundary point k = (0.5, 0.5, 0): 3.02 mₑ along b, 4.35 along c and 100 normal to the bc plane, with a harmonic mean of 5.25. Their density-of-states mass, with all bands and valleys, is 6.67 mₑ. At the edge's own wavevector, the next band lies 0.21 eV lower. Among the states within 0.1 eV of the edge, that vertical distance falls to about 0.02 eV.", "The remaining notes are on the crystal's structure and ground state.", "Its volume ends 6% smaller than in the measured structure from which it began. The calculation leaves out thermal and zero-point expansion."], "on_the_method": {"known_error": "We have no test on crystals of molecules or on bands as narrow as its electrons' and holes', whose masses depend strongly on the functional, and whose real carriers often hop as small polarons."}}, "run_times": {"this_property": ["r²SCAN+rVV10 single point with band energies, 6 runs (68 atoms, 16 k-points): from 10 s (bands at 1 k-point) to 1.9 min (bands at 320 k-points) on 16 vCPUs (AMD EPYC), summing to 5.8 min.", "BoltzTraP2, band interpolation and Boltzmann transport (68 atoms, 8 bands, 433 irreducible k-points): 3 s on 4 vCPUs (AMD EPYC).", "Together these used 93 vCPU-minutes."]}}